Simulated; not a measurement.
{"material": "amorphous SiO₂/largely crystalline HfO₂ with an oxide layer of 50% Mo and 50% Y", "family": "dipole layers between amorphous silica and largely crystalline hafnia", "design": {"dopant": "Y", "codopant": "Mo", "share": 50}, "added_cations_1e14_per_cm2": {"Mo": 3.63, "Y": 3.63}, "method": "Learned potentials made this structure. NEP89 quenched the two films, and PET-MAD relaxed them, and then, with every mass set to 25 u, melted the middle of the stack at 5000 K, held it at 3200 K for 4.5 ps, cooled it to 1400 K in 9 ps and then to 100 K, and relaxed it. r²SCAN at 500 eV (PAW, Γ point, dipole correction) then relaxed it for up to 12 steps, towards 0.12 eV/Å. Atoms tagged 0 stayed where the potentials put them, and those tagged 2 moved as one body. The undoped stacks' and crystalline oxides' values were calculated beforehand in the DFT code, with the same PAW files. A threshold shift is the vacuum step of a blank, which is the same stack with a layer of HfO₂, less this stack's.", "check_against_measurements": "This method missed its check: for six elements, differences between mean shifts were 0.32 V off, where 0.25 was allowed and predicting no change gives 0.44. That supports a large change's direction, and not its size. The other quantities are unchecked. No measured shift was compared for Mo. Measured with Y alone, in other stacks: −0.14 V for 0.1 nm of its oxide, and −0.22 V for 0.7 nm (Zheng et al., IEEE Transactions on Electron Devices, 2022).", "limits": "There is no silicon channel, gate metal or fixed charge, and the layer was put at the interface by hand. The potentials have no explicit long-range electrostatics. PET-MAD's energies favour large dipoles more than r²SCAN's do, so it probably exaggerates differences between layers. The slab's free faces can set its gap. The melt's height is fixed by an assumed volume for each oxide, which the added thickness mostly repeats.", "note": "This is one small glass. Its step scatters from glass to glass by 0.6 to 1.2 V, depending on the layer, so only the mean of many is a prediction. A state's shares are as the DFT code divides it among the atoms, and another division would give other shares.", "zero_of_the_shifts": "The blank only adds HfO₂ to HfO₂, which should shift nothing, yet its vacuum step lies 0.26 ± 0.05 V from that of the stack with no layer, for an unknown cause. So the zero of these shifts is unsure by about that much, and those from the blank were mostly more negative than the measured ones. This layer's mean shift is negative from the blank and positive from the stack with no layer, so the calculation doesn't show which way it moves a threshold.", "threshold_shift_of_all_cells_V": {"mean": -0.226, "standard_error": 0.074, "cells": 128, "mean_from_the_stack_with_no_layer": 0.039}, "r2SCAN": {"vacuum_step_hafnia_less_silica_eV": -1.867, "slab_gap_eV": 2.96, "highest_filled_state_shares": {"Si": 0.0, "O": 0.95, "Hf": 0.05, "Mo": 0.0, "Y": 0.0}, "lowest_empty_state_shares": {"Si": 0.0, "O": 0.4, "Hf": 0.01, "Mo": 0.56, "Y": 0.03}, "threshold_shift_V": 0.341, "largest_force_left_eV_per_angstrom": 0.086, "dopants": {"Mo": {"effective_coordination_number": 3.85, "oxygen_bond_angstrom": 1.776, "share_of_its_oxygens_on_Si": 0.06, "share_of_its_oxygens_on_Hf": 0.38}, "Y": {"effective_coordination_number": 5.38, "oxygen_bond_angstrom": 2.265, "share_of_its_oxygens_on_Si": 0.1, "share_of_its_oxygens_on_Hf": 0.52}}, "Si_O_Si_bridges": 45, "oxygens_on_one_Si": 6, "O_O_bonds": 0}, "structure_from_the_learned_potentials": {"cell_angstrom": [10.5, 10.5, 30.0], "elements": "Si Si O O Si O Si O Si Si O O O O O O Si O O Si O O Si O O O O O Si O O O O Si O O Si Si O O Si O Si Si O O Si Si O O O O O O Si O O O O O O O Si O O Si O Si Si O O Si O O O Hf Hf O Hf Hf O Hf Hf O O O O O O Hf O O O O O O O O O Hf Hf O O O Hf Hf O O O Hf O O O O Hf O Hf O O Hf Hf O Hf Hf Hf Hf O O O O O Hf O Hf O O O O O Hf O O O Hf O O O O O O O O Mo O O O Mo O O Mo O Mo O O O Y Y Y O Y", "tags": "10101111000111100010000110110000000110011110001110101001110001100001000111221222111212212211122122212112111212222121112212112121112222112121112211111111111111111111111111", "positions_angstrom": [[1.72, 4.823, 12.998], [3.743, 7.962, 6.116], [8.272, 8.503, 14.759], [6.683, 7.696, 8.011], [9.939, 5.02, 10.852], [1.35, 7.948, 9.388], [7.031, 10.452, 11.552], [2.705, 5.616, 9.174], [7.82, 4.75, 7.169], [2.595, 2.684, 7.446], [5.491, 1.182, 6.283], [1.093, 0.505, 14.68], [5.877, 4.773, 12.321], [6.117, 1.02, 12.348], [6.217, 9.942, 10.233], [7.615, 5.301, 8.688], [2.109, 6.927, 8.426], [10.08, 1.79, 8.282], [6.434, 6.584, 10.506], [6.416, 6.373, 8.896], [4.412, 10.348, 8.245], [3.906, 3.559, 7.765], [4.159, 0.345, 6.708], [7.307, 9.158, 12.423], [3.63, 0.252, 12.938], [9.396, 4.462, 7.006], [4.212, 2.777, 12.573], [4.256, 1.144, 10.508], [6.806, 7.455, 6.4], [1.114, 6.364, 7.294], [6.284, 1.548, 8.779], [2.072, 2.208, 8.882], [2.573, 7.153, 5.264], [4.028, 4.717, 8.886], [5.128, 5.672, 8.233], [10.492, 3.643, 10.119], [10.223, 7.887, 9.46], [6.64, 1.864, 7.214], [7.368, 5.939, 6.144], [3.147, 5.086, 12.28], [9.894, 10.401, 11.347], [0.483, 5.31, 12.078], [7.058, 8.226, 13.694], [9.496, 8.738, 6.472], [3.752, 9.564, 5.816], [1.523, 3.654, 6.772], [4.52, 1.261, 12.11], [0.533, 2.182, 9.538], [4.504, 4.073, 10.265], [0.493, 5.216, 5.076], [8.42, 4.94, 11.452], [6.892, 3.44, 6.937], [1.475, 3.189, 13.253], [9.544, 8.254, 8.033], [1.056, 6.641, 5.702], [9.918, 6.356, 9.912], [9.797, 9.034, 10.476], [0.433, 1.021, 10.698], [3.296, 7.754, 7.681], [2.926, 1.389, 6.555], [8.011, 1.134, 6.816], [8.449, 0.629, 11.197], [4.447, 4.2, 11.874], [10.473, 7.84, 5.519], [5.292, 7.533, 5.784], [9.605, 1.288, 6.788], [10.063, 10.273, 6.406], [5.266, 0.482, 9.444], [0.107, 3.94, 6.068], [7.954, 8.522, 5.929], [10.096, 2.412, 5.68], [7.049, 5.765, 11.806], [6.504, 3.894, 18.783], [0.653, 9.324, 21.301], [1.948, 4.071, 23.107], [8.668, 0.57, 24.488], [10.092, 4.07, 20.872], [4.667, 7.575, 22.913], [3.421, 0.572, 24.498], [6.082, 2.321, 23.388], [2.999, 3.753, 16.837], [2.496, 6.781, 15.714], [4.924, 0.546, 20.57], [9.919, 4.074, 22.902], [0.696, 5.861, 21.242], [9.918, 0.572, 22.906], [4.717, 2.325, 24.864], [5.961, 9.368, 21.29], [4.667, 0.575, 22.91], [0.835, 5.822, 23.388], [6.787, 0.687, 19.292], [1.521, 1.978, 18.542], [3.035, 0.804, 20.653], [9.916, 7.573, 22.903], [1.948, 7.574, 23.108], [0.32, 2.925, 15.958], [9.966, 2.324, 24.862], [7.526, 9.323, 24.912], [7.525, 5.818, 24.917], [10.257, 9.08, 14.704], [6.082, 9.322, 23.39], [7.115, 6.2, 15.977], [5.423, 6.979, 18.604], [2.275, 2.322, 24.924], [9.831, 9.294, 18.416], [1.154, 0.547, 20.459], [4.572, 1.783, 18.719], [2.276, 9.322, 24.923], [1.346, 9.827, 18.697], [3.42, 7.572, 24.5], [7.197, 0.572, 23.097], [4.667, 4.079, 22.913], [1.947, 0.572, 23.11], [3.447, 4.616, 19.229], [0.834, 2.321, 23.392], [8.566, 2.802, 20.404], [2.869, 8.608, 18.484], [5.942, 5.865, 21.206], [9.966, 9.318, 24.863], [8.671, 7.568, 24.489], [1.922, 5.735, 19.441], [7.524, 2.319, 24.911], [8.138, 0.664, 20.676], [9.559, 7.391, 20.868], [0.834, 9.321, 23.391], [5.071, 7.584, 20.482], [7.198, 4.072, 23.098], [4.359, 6.282, 15.959], [10.159, 7.012, 15.676], [5.643, 8.514, 14.445], [7.194, 7.57, 23.104], [3.42, 4.072, 24.499], [9.966, 5.819, 24.86], [8.67, 4.069, 24.487], [3.081, 7.342, 20.154], [3.592, 8.693, 16.629], [4.717, 5.822, 24.874], [9.114, 5.004, 17.408], [2.274, 5.822, 24.919], [6.87, 4.122, 20.611], [0.032, 7.513, 19.179], [9.697, 0.708, 19.347], [4.719, 9.324, 24.869], [6.08, 5.819, 23.396], [8.579, 5.538, 20.708], [5.962, 0.046, 16.713], [6.165, 2.196, 21.266], [8.278, 7.905, 17.72], [10.001, 9.801, 16.549], [8.594, 9.118, 20.33], [9.382, 2.055, 13.771], [10.182, 9.888, 12.854], [0.448, 2.148, 14.369], [1.731, 8.386, 14.706], [8.03, 1.884, 17.175], [4.469, 9.417, 19.311], [3.062, 2.245, 17.696], [7.297, 6.741, 13.06], [0.645, 2.351, 21.283], [8.722, 6.516, 16.631], [1.755, 5.475, 14.455], [6.324, 1.571, 17.478], [2.086, 6.755, 17.692], [0.474, 4.313, 19.121], [3.093, 1.024, 16.462], [5.788, 8.078, 16.574], [3.23, 9.997, 14.797], [9.888, 2.812, 17.887], [5.49, 2.796, 16.544], [4.948, 4.944, 17.616]]}, "structure_after_r2SCAN": {"cell_angstrom": [10.5, 10.5, 30.0], "elements": "Si Si O O Si O Si O Si Si O O O O O O Si O O Si O O Si O O O O O Si O O O O Si O O Si Si O O Si O Si Si O O Si Si O O O O O O Si O O O O O O O Si O O Si O Si Si O O Si O O O Hf Hf O Hf Hf O Hf Hf O O O O O O Hf O O O O O O O O O Hf Hf O O O Hf Hf O O O Hf O O O O Hf O Hf O O Hf Hf O Hf Hf Hf Hf O O O O O Hf O Hf O O O O O Hf O O O Hf O O O O O O O O Mo O O O Mo O O Mo O Mo O O O Y Y Y O Y", "tags": "10101111000111100010000110110000000110011110001110101001110001100001000111221222111212212211122122212112111212222121112212112121112222112121112211111111111111111111111111", "positions_angstrom": [[1.715, 4.834, 12.975], [3.743, 7.962, 6.116], [8.445, 8.42, 14.758], [6.683, 7.696, 8.011], [9.925, 5.02, 10.857], [1.347, 7.939, 9.395], [7.096, 10.55, 11.549], [2.703, 5.612, 9.174], [7.82, 4.75, 7.169], [2.595, 2.684, 7.446], [5.491, 1.182, 6.283], [1.29, 0.498, 14.625], [5.851, 4.873, 12.356], [6.221, 1.212, 12.25], [6.244, 9.974, 10.278], [7.615, 5.301, 8.688], [2.109, 6.927, 8.426], [10.08, 1.79, 8.282], [6.44, 6.612, 10.498], [6.416, 6.373, 8.896], [4.412, 10.348, 8.245], [3.906, 3.559, 7.765], [4.159, 0.345, 6.708], [7.364, 9.347, 12.551], [3.83, 0.289, 12.967], [9.396, 4.462, 7.006], [4.226, 2.837, 12.572], [4.268, 1.163, 10.505], [6.806, 7.455, 6.4], [1.114, 6.364, 7.294], [6.284, 1.548, 8.779], [2.072, 2.208, 8.882], [2.573, 7.153, 5.264], [4.028, 4.717, 8.886], [5.128, 5.672, 8.233], [10.482, 3.631, 10.146], [10.221, 7.875, 9.453], [6.64, 1.864, 7.214], [7.368, 5.939, 6.144], [3.12, 5.116, 12.224], [9.958, 10.393, 11.316], [0.454, 5.337, 12.099], [7.162, 8.289, 13.725], [9.496, 8.738, 6.472], [3.752, 9.564, 5.816], [1.523, 3.654, 6.772], [4.604, 1.346, 12.086], [0.539, 2.183, 9.532], [4.537, 4.093, 10.265], [0.493, 5.216, 5.076], [8.402, 4.952, 11.465], [6.892, 3.44, 6.937], [1.456, 3.199, 13.196], [9.544, 8.254, 8.033], [1.056, 6.641, 5.702], [9.909, 6.346, 9.909], [9.791, 9.012, 10.484], [0.501, 1.001, 10.673], [3.296, 7.754, 7.681], [2.926, 1.389, 6.555], [8.011, 1.134, 6.816], [8.535, 0.661, 11.17], [4.45, 4.257, 11.866], [10.473, 7.84, 5.519], [5.292, 7.533, 5.784], [9.605, 1.288, 6.788], [10.063, 10.273, 6.406], [5.274, 0.479, 9.448], [0.107, 3.94, 6.068], [7.954, 8.522, 5.929], [10.096, 2.412, 5.68], [7.049, 5.815, 11.802], [6.639, 4.007, 18.765], [0.733, 9.406, 21.282], [2.037, 4.16, 23.09], [8.756, 0.659, 24.472], [10.176, 4.152, 20.856], [4.755, 7.665, 22.896], [3.509, 0.661, 24.481], [6.17, 2.411, 23.371], [3.133, 3.692, 16.792], [2.542, 6.799, 15.699], [5.026, 0.628, 20.546], [10.007, 4.164, 22.886], [0.803, 5.934, 21.226], [10.006, 0.662, 22.889], [4.805, 2.415, 24.848], [6.053, 9.456, 21.278], [4.755, 0.665, 22.894], [0.923, 5.911, 23.371], [6.884, 0.75, 19.276], [1.55, 2.055, 18.546], [3.128, 0.871, 20.565], [10.004, 7.663, 22.886], [2.036, 7.663, 23.091], [0.503, 2.906, 15.952], [10.054, 2.414, 24.846], [7.614, 9.412, 24.895], [7.613, 5.907, 24.9], [10.456, 9.098, 14.656], [6.17, 9.411, 23.373], [7.194, 6.306, 15.905], [5.506, 7.003, 18.613], [2.363, 2.412, 24.907], [9.95, 9.388, 18.362], [1.236, 0.64, 20.437], [4.702, 1.848, 18.686], [2.364, 9.412, 24.906], [1.446, 9.901, 18.688], [3.508, 7.662, 24.483], [7.285, 0.661, 23.08], [4.755, 4.169, 22.896], [2.035, 0.662, 23.093], [3.496, 4.627, 19.189], [0.923, 2.411, 23.375], [8.659, 2.876, 20.412], [2.953, 8.661, 18.48], [6.03, 5.948, 21.203], [10.055, 9.408, 24.846], [8.759, 7.658, 24.472], [2.009, 5.791, 19.421], [7.612, 2.409, 24.894], [8.234, 0.728, 20.661], [9.677, 7.497, 20.843], [0.922, 9.411, 23.374], [5.154, 7.661, 20.474], [7.286, 4.162, 23.081], [4.409, 6.296, 15.969], [10.407, 7.104, 15.608], [5.768, 8.583, 14.516], [7.282, 7.659, 23.088], [3.508, 4.161, 24.482], [10.054, 5.909, 24.843], [8.758, 4.159, 24.47], [3.172, 7.391, 20.138], [3.685, 8.693, 16.646], [4.805, 5.912, 24.858], [9.254, 5.147, 17.208], [2.362, 5.912, 24.902], [6.976, 4.216, 20.595], [0.127, 7.611, 19.149], [9.785, 0.779, 19.332], [4.807, 9.414, 24.852], [6.168, 5.909, 23.379], [8.677, 5.628, 20.699], [6.054, 0.069, 16.7], [6.246, 2.287, 21.247], [8.415, 7.989, 17.626], [10.174, 9.849, 16.489], [8.676, 9.185, 20.303], [9.457, 1.915, 13.892], [10.294, 9.89, 12.82], [0.555, 2.108, 14.369], [1.932, 8.417, 14.631], [8.152, 1.884, 17.175], [4.565, 9.466, 19.293], [3.124, 2.24, 17.726], [7.336, 6.843, 13.002], [0.751, 2.447, 21.268], [8.838, 6.667, 16.453], [1.822, 5.467, 14.44], [6.432, 1.598, 17.451], [2.161, 6.801, 17.69], [0.516, 4.417, 19.084], [3.172, 0.968, 16.546], [5.87, 8.094, 16.635], [3.47, 9.997, 14.802], [9.964, 2.946, 17.825], [5.657, 2.836, 16.5], [5.025, 4.952, 17.595]]}, "run_times": ["melt and quench of 2 cells with the learned potential PET-MAD, 64 runs (170 atoms): 2,051 to 5,493 s each on 4 vCPUs (AMD EPYC, Intel Xeon).", "r²SCAN relaxation, 128 runs (170 atoms): 131 to 1,350 s each on 16 vCPUs (AMD EPYC, Intel Xeon).", "HSE06 single point, 4 runs (170 atoms): 487 to 845 s each on 16 vCPUs (AMD EPYC, Intel Xeon)."]}